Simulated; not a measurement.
{"formula": "RbZnPS4", "space_group": "P2_1/m", "property": "orbital make-up of the electronic states", "method": {"name": "r²SCAN+rVV10, with Löwdin's projections of the states", "program": "our DFT code", "known_error": "In our tests on 61 crystals, our DFT code and VASP agreed within 0.05 eV on a centre and 1 point on a share nine times in ten, but another choice of orbitals often changes a share by 10 to 60% of itself, and typically moves a centre by 0.1 eV, or by 0.3 for an early metal's d and 0.7 for a metal's p."}, "notes": ["Our DFT code projects the states on free atoms' orbitals, made orthogonal by Löwdin's method, and our own script averages over energy, so counts and shares are approximate.", "A shell's centre is the mean energy of the middle 80% of its filled states, over all its element's atoms, and its marks are the means around their 10% and 90% points. Its count includes its share of the bonds, so a formally empty shell has one too.", "In our tests against measurement (in arXiv:1505.05245 and arXiv:2007.11150), r²SCAN put the d states of Zn and Cd 1.6 to 3.2 eV too high.", "Energies are from the valence-band top, and states are counted down to −17 eV. A shell may have gaps between its marks, so its centre is a mean and needn't be a level. Weight in a distant band can pull a mark far out, and the centre too.", "The shares of the highest filled and the lowest empty state are means over any states that are degenerate with them. Those within 0.3 eV can differ, since a flatter band nearby can outweigh that state.", "These states are calculated without spin–orbit coupling, which would split Rb 4p.", "The remaining notes are on the crystal's structure and ground state.", "The gap in r²SCAN+rVV10 is typically 20 to 30% too narrow, by our tests."], "caution": "Some of these results are doubtful; see the notes after them.", "values": {"filled_shells": {"Rb 4p": {"electrons_per_atom": 6.0, "centre_eV": -10.65, "lower_mark_eV": -10.7, "upper_mark_eV": -10.6}, "Zn 3d": {"electrons_per_atom": 10.0, "centre_eV": -6.43, "lower_mark_eV": -6.7, "upper_mark_eV": -5.6}, "P 3p": {"electrons_per_atom": 2.8, "centre_eV": null, "lower_mark_eV": null, "upper_mark_eV": -4.6}, "S 3p": {"electrons_per_atom": 4.8, "centre_eV": -2.56, "lower_mark_eV": -6.0, "upper_mark_eV": -0.7}}, "shares_within_0.3_eV_of_the_valence_band_top_percent": {"S 3p": 97, "Zn 3d": 1, "P 3p": 1, "the rest": 2}, "shares_within_0.3_eV_of_the_conduction_band_bottom_percent": {"S 3p": 47, "P 3p": 2, "the rest": 51}, "shares_of_the_highest_filled_state_percent": {"S 3p": 98, "the rest": 1}, "shares_of_the_lowest_empty_state_percent": {"S 3p": 44, "P 3p": 1, "the rest": 56}}, "structure": {"cell": {"a": 5.829, "b": 7.125, "c": 8.843, "beta": 106.74}, "sites": [["Rb", "2e", 0.2213, 0.25, 0.3991], ["Zn", "2e", 0.1848, 0.25, 0.8344], ["P", "2e", 0.667, 0.25, 0.8034], ["S", "2e", 0.8181, 0.25, 0.6194], ["S", "2e", 0.9527, 0.25, 1.0033], ["S", "4f", 0.4476, 0.0217, 0.7882]], "relaxed_in": "r²SCAN+rVV10", "starting_structure": "a calculated one from the Alexandria database"}, "ground_state": {"method": "r²SCAN+rVV10", "program": "our DFT code", "energy_above_hull_meV_per_atom": 64, "magnetic_order": "none"}, "notes_on_the_results": {"notes": ["Part of P 3p lies far down, among the s bands, which pull its lower mark down to −13.3 eV, and can pull its centre too, which comes out at −8.00 eV, so neither is given as a value.", "The highest energy at which Rb 4p holds most of the states is −10.55 eV, and the next band begins 1.80 eV above that.", "The rest of the states lies in shells that aren't named, such as most elements' outer s, or in no orbital, as between the atoms. At the conduction-band bottom it is so large that the named shells are a poor description. Most metals' empty p shells aren't projected on, so their neighbours' counts and shares take in part of that weight."]}, "run_times": {"this_property": ["Our DFT code, r²SCAN+rVV10 single point with density of states (14 atoms, 60 k-points, 560-point k-mesh for the density of states): 46 s on 16 vCPUs (Intel Xeon)."]}}